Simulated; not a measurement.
{"formula": "Ba3Cu", "space_group": "P4/mmm", "property": "electric field gradients and quadrupole couplings", "method": {"name": "r²SCAN", "program": "dft", "known_error": "In our tests on 74 crystals, none a known magnet or with a U, 83 quadrupole couplings lay typically 10% from the measured ones, but small ones can be far off, and in four salts with nearly degenerate d orbitals Fe's Mössbauer splittings were mostly 1.6 to 3 times too large."}, "notes": ["The gradients are for atoms at rest. Vzz is the tensor's principal value of largest size. A coupling is the size of eQVzz/h, for the isotope's tabulated quadrupole moment Q (Stone, IAEA, INDC(NDS)-0833, 2021). A site's number counts its element's sites in the structure's order.", "The gradients are those of the magnetic state, whose order, uneven filling of the orbitals or slight distortion can give a site a gradient or an asymmetry that the structure's symmetry forbids. Where it makes a site's atoms differ, the largest is given. An NQR line leaves out the hyperfine field of that order, which would split it."], "caution": "Some of these results are doubtful; see the notes after them.", "structure": {"cell": {"a": 4.077, "c": 11.147}, "sites": [["Ba", "1a", 0, 0, 0], ["Ba", "2h", 0.5, 0.5, 0.3343], ["Cu", "1b", 0, 0, 0.5]], "relaxed_in": "r²SCAN", "starting_structure": "a calculated one from the Alexandria database"}, "values": {"sites": {"Ba1": {"Vzz_1e21_V_per_m2": -7.11, "asymmetry": 0.0, "isotope": "137Ba", "quadrupole_coupling_size_MHz": 40.5, "highest_NQR_line_MHz": 20.3}, "Ba2": {"Vzz_1e21_V_per_m2": 1.01, "asymmetry": 0.0, "isotope": "137Ba", "quadrupole_coupling_size_MHz": 5.75, "highest_NQR_line_MHz": 2.88}, "Cu": {"Vzz_1e21_V_per_m2": -0.03}}}, "ground_state": {"method": "r²SCAN", "program": "dft", "energy_above_hull_meV_per_atom": 69, "magnetic_order": "ferromagnetic", "kind_of_order_is_decided_in_this_method": false}, "notes_on_the_results": {"notes": ["At Cu, a coarser mesh of k-points changes the gradient by 20%.", "By Löwdin's projections, Cu's d orbitals hold 9.79 electrons, and dxy + dx²−y² − (dxz + dyz)/2 − dz² is −0.01, with z along the axis of Vzz. These counts move charge from anions to cations, so they compare only between sites with like neighbours, and to about 0.03 electron. A positive imbalance makes Vzz more positive, but uneven p orbitals, which aren't counted, often outweigh it.", "At Ba1 and Ba2, a coarser mesh of k-points may change the gradient by up to a quarter, or by 0.04 × 10²¹ V/m² where it is small.", "At Cu the asymmetry comes out as 0.00, with Vzz along c, and 63Cu's coupling and highest NQR line as 0.145 and 0.073 MHz. Only Vzz is given as a value, and it shows only that the gradient is near zero, since in a metal so small a one may be mostly the k-mesh's noise.", "The remaining notes are on the crystal's structure and ground state.", "Another structure of this formula, one from Alexandria in space group Cmcm, lies 13 meV per atom below the crystal.", "DFT often gives a metal weak moments that the real one lacks, so this one's may not be real."]}, "run_times": {"this_property": ["r²SCAN single point with electric field gradients, 2 runs (4 atoms, spin-polarised): 49 s (2,000 k-points) and 69 s (5,488 k-points) on 16 vCPUs.", "r²SCAN single point (4 atoms, 1,152 k-points, spin-polarised): 2.0 min on 4 vCPUs (Intel Xeon).", "Together these used 40 vCPU-minutes."]}}